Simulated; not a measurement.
{"formula": "Y(NH3)Br3", "space_group": "P-1", "property": "refractive index and optical absorption", "method": {"name": "r²SCAN+rVV10 by independent particles, moved to HSE06's gap, without excitons, local fields, phonons or spin–orbit coupling", "program": "dft", "known_error": "In our tests on 54 crystals with direct gaps over 1.2 eV, it missed the refractive index measured below the gap by 3% on average, while Abbe numbers were about a quarter too high, and absorption near the edge was often only half the measured."}, "notes": ["Local fields would lower the index and the absorption most for light polarised perpendicular to its chains.", "The onsets rest on HSE06's gap, which is too narrow in such halides, and leave out excitons, which lower a real edge and so take back part of that error. In our tests on five, that gap lay from 1.5 eV under the measured edge of absorption to 0.3 above it.", "Coordinates of k are in the reciprocal axes of the conventional cell.", "The remaining notes are on the crystal's structure and ground state.", "The gap in r²SCAN+rVV10 is typically 20 to 30% too narrow, by our tests."], "caution": "Some of these results are doubtful; see the notes after them.", "structure": {"cell": {"a": 7.545, "b": 9.788, "c": 9.778, "alpha": 73.03, "beta": 78.57, "gamma": 77.18}, "sites": [["Y", "2i", 0.0765, 0.2, 0.4446], ["Y", "2i", 0.4034, 0.305, 0.0484], ["N", "2i", 0.2841, 0.2875, 0.5434], ["N", "2i", 0.2949, 0.8004, 0.0481], ["H", "2i", 0.1903, 0.7752, 0.0134], ["H", "2i", 0.2724, 0.3981, 0.5104], ["H", "2i", 0.2646, 0.2614, 0.654], ["H", "2i", 0.271, 0.7672, 0.1586], ["H", "2i", 0.2741, 0.9113, 0.0222], ["H", "2i", 0.4189, 0.2479, 0.5144], ["Br", "2i", 0.086, 0.4372, 0.2025], ["Br", "2i", 0.0977, 0.9537, 0.6796], ["Br", "2i", 0.2399, 0.6682, 0.4291], ["Br", "2i", 0.2171, 0.181, 0.9217], ["Br", "2i", 0.4086, 0.071, 0.2957], ["Br", "2i", 0.4049, 0.5567, 0.8214]], "relaxed_in": "r²SCAN+rVV10", "starting_structure": "a guess, made by putting other elements into another crystal's structure, and relaxing or resizing it with learned potentials"}, "values": {"refractive_index_at_long_wavelengths": 1.79, "electronic_permittivity": 3.2, "refractive_index_at_589_nm": 1.83, "refractive_index_at_589_nm_by_polarisation": {"at 13° from a": 1.8, "at 38° from c": 1.82, "at 49° from b": 1.86}, "birefringence_at_long_wavelengths": 0.051, "birefringence_at_589_nm": 0.056, "abbe_number": 30, "onset_of_direct_absorption_at_1_per_μm_eV": 5.23, "onset_above_band_gap_eV": 0.21, "onset_of_direct_absorption_at_10_per_μm_eV": 5.51, "direct_absorption_at_589_nm_per_μm": 0, "efficiency_of_an_ideal_solar_cell_0.5_μm_thick_by_direct_absorption_percent": 0.0}, "ground_state": {"method": "r²SCAN+rVV10", "program": "dft", "energy_above_hull_meV_per_atom": 2, "magnetic_order": "none"}, "notes_on_the_results": {"notes": ["Every transition is moved up by 0.76 eV, which makes the least direct gap 5.03 eV, as in HSE06. That is also its band gap, to within 0.02 eV.", "The transition across r²SCAN+rVV10's least direct gap, at a point near k = (0, 0.13, 0.13), is weak: its Kane energy 2|p|²/m is 0.01 eV, as a mean over polarisations. The first transition at that point whose mean Kane energy is 1 eV or more lies 0.78 eV higher.", "Some polarisation reaches 1 per μm at 5.20 eV, and at 5.34 eV all of them do, a spread of 0.14 eV. The first polarisation lies at 38° from b and the last at 23° from c, 89° apart.", "Up to 12 eV, the mean ε₂, smoothed by 0.1 eV, has peaks of 3.8 at 6.2 eV and 4.6 at 8.3 eV.", "Spin–orbit coupling, which is left out, narrows the band gap by 0.09 eV, and may move the onsets by as much."]}, "run_times": {"this_property": ["HSE06 single point with band energies (32 atoms, 8 k-points, bands at 6 k-points): 39 s on 32 vCPUs (Intel Xeon).", "r²SCAN+rVV10 single point with independent-particle optics (32 atoms, 24 k-points, 227 bands, k·p interpolation between the k-points): 19 s on 16 vCPUs (AMD EPYC).", "r²SCAN+rVV10 single point with independent-particle optics (32 atoms, 24 k-points, 1 k-point for the optics, 86 empty bands): 41 s on 16 vCPUs (Intel Xeon).", "Together these used 37 vCPU-minutes."]}}